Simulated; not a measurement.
{"formula": "Rb3CeEr2S6", "space_group": "C2/m", "property": "band gap", "method": {"name": "HSE06, without phonons or spin–orbit coupling", "program": "our DFT code", "known_error": "We have no test on such magnets, and in our tests on 44 magnetic insulators of 3d metals HSE06 missed the measured gap by 0.7 eV on average."}, "notes": ["Whether the gap is direct is judged in the zone of the magnetic cell, which is twice as large as the crystal's primitive cell and folds its bands.", "Real 4f levels can lie within the gap, and absorb light below it.", "The remaining notes are on the crystal's structure and ground state.", "Er is calculated as trivalent, with its 4f electrons held in the core, so their moment and levels are left out. Its PAW file is pslibrary's, regenerated with an added f projector that was set by agreement with VASP.", "r²SCAN leaves the 4f electron of trivalent Ce at the Fermi level, which can make an insulator a metal. A partly filled 4f shell has several states in r²SCAN, and a calculation can end in one that is up to 0.1 eV per atom above the lowest.", "r²SCAN+rVV10 can choose the wrong magnetic order, or give one to a crystal that really has none."], "structure": {"cell": {"a": 7.068, "b": 12.241, "c": 7.96, "beta": 107.23}, "sites": [["Rb", "2a", 0, 0, 0], ["Rb", "4g", 0, 0.3356, 0], ["Ce", "2d", 0, 0.5, 0.5], ["Er", "4h", 0, 0.1669, 0.5], ["S", "4i", 0.2188, 0, 0.6936], ["S", "8j", 0.2378, 0.3271, 0.6944]], "relaxed_in": "r²SCAN+rVV10", "starting_structure": "a calculated one from the Alexandria database"}, "values": {"band_gap_eV": 2.97, "gap_type": "direct", "least_direct_gap_eV": 2.97}, "ground_state": {"method": "r²SCAN+rVV10", "program": "our DFT code", "energy_above_hull_meV_per_atom": 7, "band_gap_eV": 0.79, "magnetic_order_without_the_4f_moments_of_Er": "antiferromagnetic"}, "run_times": {"this_property": ["Our DFT code, HSE06 single point with band energies (24 atoms, 12 k-points, bands at 6 k-points, spin-polarised): 5.6 min on 32 vCPUs (AMD EPYC)."]}}